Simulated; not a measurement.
{"formula": "C12H10Cl2N2", "space_group": "P-1", "property": "Bader charges", "method": {"name": "r²SCAN+rVV10, with Bader's analysis of the density", "program": "our DFT code", "known_error": "In our tests on over 100 crystals, our DFT code's and VASP's mean charges of an element differed by 0.01 e in the median, and by about 0.3 e at most, in perchlorates, where our DFT code's match a calculation with all the electrons."}, "notes": ["Sites are numbered by element in the order of the structure's list, and are given only where an element's atoms differ by 0.05 e or more.", "A Bader charge is not an oxidation state: in a salt it's usually smaller, and in an alloy it also counts how the atoms share the space.", "Our own script averages the atoms' charges, and gives any maximum of the density on a bond between two like atoms of a non-metal or metalloid to those atoms.", "The remaining notes are on the crystal's structure and ground state.", "In a crystal of molecules, the gap in r²SCAN+rVV10 was typically 35 to 45% narrower than by G₀W₀ in our tests."], "structure": {"cell": {"a": 6.16, "b": 7.24, "c": 11.72, "alpha": 84.9, "beta": 82.05, "gamma": 84.97}, "sites": [["C", "2i", 0.0151, 0.2585, 0.0667], ["C", "2i", 0.0185, 0.149, 0.1836], ["C", "2i", 0.179, 0.8029, 0.7312], ["C", "2i", 0.2056, 0.7505, 0.9764], ["C", "2i", 0.2776, 0.3285, 0.4987], ["C", "2i", 0.2906, 0.2919, 0.6145], ["C", "2i", 0.3339, 0.842, 0.4249], ["C", "2i", 0.3429, 0.8021, 0.5441], ["C", "2i", 0.376, 0.7131, 0.7694], ["C", "2i", 0.3879, 0.657, 0.8949], ["C", "2i", 0.4612, 0.285, 0.4176], ["C", "2i", 0.4865, 0.2067, 0.6528], ["H", "2i", 0.0424, 0.4039, 0.0751], ["H", "2i", 0.0236, -0.0003, 0.1726], ["H", "2i", 0.1495, 0.2051, 0.0042], ["H", "2i", 0.1646, 0.1704, 0.2227], ["H", "2i", 0.1285, 0.3905, 0.4675], ["H", "2i", 0.1846, 0.9112, 0.397], ["H", "2i", 0.2058, 0.6836, 0.0637], ["H", "2i", 0.236, 0.8965, 0.981], ["H", "2i", 0.3775, 0.5058, 0.9063], ["H", "2i", 0.4485, 0.3187, 0.0862], ["N", "2i", 0.1643, 0.8464, 0.621], ["N", "2i", 0.4483, 0.3282, 0.3037], ["Cl", "2i", 0.0647, 0.3517, 0.7125], ["Cl", "2i", 0.5, 0.1631, 0.7992]], "relaxed_in": "r²SCAN+rVV10", "starting_structure": "a measured one from the Crystallography Open Database"}, "values": {"mean_charges_e": {"C": 0.22, "H": 0.04, "N": -1.27, "Cl": -0.23}, "charges_of_unlike_sites_e": {"C1": 0.02, "C2": 0.0, "C3": 0.62, "C4": 0.02, "C5": 0.05, "C6": 0.08, "C7": 0.03, "C8": 0.53, "C9": 0.62, "C10": 0.01, "C11": 0.53, "C12": 0.08, "H1": 0.0, "H2": 0.04, "H3": 0.0, "H4": 0.06, "H5": 0.1, "H6": 0.13, "H7": 0.01, "H8": -0.01, "H9": 0.04, "H10": 0.03}, "mean_basin_volumes_Å3": {"C": 8.7, "H": 6.3, "N": 16.1, "Cl": 28.2}}, "ground_state": {"method": "r²SCAN+rVV10", "program": "our DFT code", "energy_above_hull_meV_per_atom": 288, "magnetic_order": "none"}, "notes_on_the_results": {"notes": ["The remaining notes are on the crystal's structure and ground state.", "Its volume ends 5% smaller than in the measured structure from which it began. The calculation leaves out thermal and zero-point expansion."]}, "run_times": {"this_property": ["Our DFT code, r²SCAN+rVV10 single point with Bader charges (52 atoms, 80 k-points): 31 s on 16 vCPUs (AMD EPYC)."]}}